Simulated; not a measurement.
{"formula": "BaNbF6", "space_group": "C2/m", "property": "relaxed structure and formation energy", "method": {"name": "r²SCAN", "program": "dft", "known_error": "On oxides and halides in our tests, it missed measured formation enthalpies by 0.07 eV per atom and volumes by 1% on average. Its competing phases and elements may have used one too. Put on one zero, their energies agreed within 0.13 meV per atom in nine of ten, but about one magnetic run in fifty ended in another state."}, "notes": ["A learned potential took the relaxation's first steps, and DFT finished it. No distortion of lower symmetry was looked for, except any that an order of spins or orbitals brings, so the crystal may be unstable against one.", "The hull is built from a list of measured and predicted phases of these elements, in the same method. Most of those were relaxed by a learned potential and then loosely by DFT, which in a few left the potential's cell as it was.", "In our tests the cohesive energies of 22 transition metals missed by 0.4 eV per atom on average, and a compound carries its elements' errors in proportion.", "A label such as F1 counts that element's sites, in the structure's order.", "The formation energy is relative to bcc Ba, bcc Nb and F₂ molecules.", "Our list of phases has no other structure of this formula, so none was compared.", "r²SCAN can choose the wrong magnetic order, or give one to a crystal that really has none."], "caution": "Some of these results are doubtful; see the notes after them.", "structure": {"cell": {"a": 6.718, "b": 7.646, "c": 4.822, "beta": 100.92}, "sites": [["Ba", "2a", 0, 0, 0], ["Nb", "2d", 0, 0.5, 0.5], ["F", "4i", 0.2131, 0, 0.5624], ["F", "8j", 0.1041, 0.317, 0.7775]], "relaxed_in": "r²SCAN", "before_relaxation": {"source": "a calculated one from the Open Quantum Materials Database", "space_group": "C2/m", "cell": {"a": 6.611, "b": 7.495, "c": 4.729, "beta": 101.08}, "sites": [["Ba", "2a", 0, 0, 0], ["Nb", "2d", 0, 0.5, 0.5], ["F", "4i", 0.2065, 0, 0.5647], ["F", "8j", 0.1057, 0.3128, 0.7858]]}}, "values": {"formation_energy_eV_per_atom": -3.662, "energy_above_hull_meV_per_atom": 39, "cohesive_energy_eV_per_atom": 5.38, "band_gap_eV": 0.75, "gap_is_direct": false, "least_direct_gap_eV": 0.78, "density_g_per_cm3": 4.7, "volume_Å3_per_atom": 15.2, "magnetic_order": "ferromagnetic", "kind_of_order_is_decided_in_this_method": false, "net_moment_μB_per_formula_unit": 1.0, "dimensions_of_bonding": 3, "is_polar": false, "nearest_neighbours_Å": {"Nb–F": 1.97, "Ba–F": 2.77}, "neighbours": {"Ba": "12 F at 2.77 to 3.02 Å", "Nb": "6 F (4 at 1.97 and 2 at 2.01 Å) [NbF₆ octahedron, angles 83 to 97°]", "F1": "1 Nb at 2.01 Å and 2 Ba at 2.77 and 2.82 Å", "F2": "1 Nb at 1.97 Å and 2 Ba at 2.79 and 3.02 Å"}, "shortest_distances_of_other_pairs_Å": {"Ba–Nb": 3.75}, "lowest_mixture_of_other_formulas": [{"formula": "BaNbF7", "space_group": "Pa-3", "share_of_atoms": 0.562, "formation_energy_eV_per_atom": -3.753, "structure_is_by_analogy": true}, {"formula": "Ba3NbF10", "space_group": "Cmcm", "share_of_atoms": 0.292, "formation_energy_eV_per_atom": -3.942, "structure_is_by_analogy": true}, {"formula": "Nb2F5", "space_group": "Im-3m", "share_of_atoms": 0.146, "formation_energy_eV_per_atom": -3.022, "structure_is_from": "the Materials Project"}], "energy_above_that_mixture_meV_per_atom": 39}, "notes_on_the_results": {"notes": ["Another state ties with parallel spins, which are shown by convention.", "The lowest orders that were compared lie within 1 meV per magnetic atom of each other, so in this method the crystal would order only below about 10 K, if at all, unless other pairs of spins couple more strongly.", "Through its 12 F, Ba shares faces with 2 Nb, edges with 6 Ba, and corners with 6 Nb. Through its 6 F, Nb shares faces with 2 Ba, and corners with 6 Ba.", "The relaxed crystal is itself among the listed phases, one from OQMD.", "The magnetic order is undecided, since the lowest states are too close to rank with confidence.", "The gap depends on the order: in r²SCAN and on the same k-points, another state, with opposed spins and no net moment, has a gap that is 0.09 eV wider.", "The band gap is indirect, from the zone-boundary point k = (1, 0, −0.5) to the zone-boundary point k = (0.5, 0.5, −0.5). Both edges of the gap belong to the majority spin. The least direct gap within one spin lies at the zone-boundary point k = (0.5, 0.5, −0.5). Here k is in the reciprocal axes of the conventional cell.", "Without a U, the gap in r²SCAN of a compound with moments on an open d shell can be several times too narrow."]}, "run_times": {"relaxation_and_ground_state": ["The learned potential PET-MAD, first guess at the structure, which DFT may not use (8 atoms): 17 s on 4 vCPUs (Intel Xeon).", "r²SCAN single point, 6 runs (8 atoms): from 7 s (160 k-points, light settings) to 17 s (160 k-points, spin-polarised, light settings) on 4 vCPUs (AMD EPYC), summing to 80 s.", "r²SCAN single point, 8 runs (spin-polarised): from 9 s (16 atoms, 96 k-points, light settings) to 17 s (16 atoms, 180 k-points) on 16 vCPUs (AMD EPYC), summing to 94 s.", "r²SCAN relaxation, 3 runs (8 atoms, spin-polarised): from 13 s (360 k-points, 2 steps) to 19 s (160 k-points, 8 steps) on 16 vCPUs (AMD EPYC), summing to 49 s.", "r²SCAN single point with band energies, 2 runs (8 atoms, 360 k-points, spin-polarised): 13 s (bands at 34 k-points) and 18 s (bands at 295 k-points) on 16 vCPUs (AMD EPYC).", "Together these used 53 vCPU-minutes."]}}